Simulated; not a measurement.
{"property": "adsorption energy", "adsorbate": "H2O", "adsorbate_name": "water", "adsorbate_formula": "H2O", "surface": "bare WC(0001), ending in W", "series": ["Adsorption of the hydrides of C, N, O and F on bare WC(0001), ending in W, changing the element", "Adsorption of water and the alcohols, ROH, on bare WC(0001), ending in W, changing the group R", "Adsorption of OHx on bare WC(0001), ending in W, changing the number of H", "Adsorption of oxidants on bare WC(0001), ending in W, changing the oxidant", "Adsorption of H2O on the bare close-packed faces of TiN, TaN and WC, changing the compound"], "definition": "The energy of the slab with one adsorbate, less those of the relaxed clean slab and the free adsorbate, so that a negative one means binding. It has no zero-point, thermal or spin–orbit term.", "method": "Plane-wave PAW DFT, with a dipole correction and Gaussian smearing of 0.2 eV, extrapolated to none. r²SCAN+rVV10 relaxed the slabs at a cutoff of 570 eV with a shifted 2×2 mesh, and their energies are single points with a Γ-centred 3×3 mesh. rev-vdW-DF2, vdW-DF2 and RPBE each relaxed the lowest structure and its references again, with no search of its own (so a looser form may be lower in it) and with the slab scaled to its own lattice, at 510 eV (570 for vdW-DF2). The free adsorbate is in a box, at Γ with 0.01 eV of smearing. The DFT code's cutoffs are the middle of a smooth edge, and its single points have its search for lower electronic states. The slab's runs have no spin.", "slab": "The slab was cut from the bulk crystal, with 7 atomic layers, and W outermost on both sides. The lowest 3 are held at the bulk's places. Its cell has 48 W and 36 C, and one adsorbate on one side, which is 1.14 per nm².", "search": "The learned potential PET-MAD with D3 and another learned potential proposed poses from 208 starts and 24 further moves. DFT took a few steps in 6 trials, and went on to relax 2. The search was for the whole molecule, and didn't look for its reactions, whose products may lie much lower. Starts were put in contact, so a barrier may lie between the gas and a structure here.", "known_errors": "Against 5 measured energies of small molecules on RuO₂, IrO₂ and TiN, r²SCAN+rVV10 failed our check. It missed them by 0.47 eV on average (41% of their mean), mostly binding too strongly. The other methods' errors in the energies were 31% in rev-vdW-DF2, 17% in vdW-DF2 and 36% in RPBE. Against the RPA on its own structures, on Cu, Ru, Mo and TiN, r²SCAN+rVV10 bound molecules more strongly by 0.42 eV on average (44%, in 38 cases), and atoms and radicals by 0.45 eV (12%, in 17). rev-vdW-DF2 did so by 21% and 13%. In 70 random cases, two searches that were at least as thorough as this one differed by over 0.05 eV in five (by up to 1.2 eV, or about 50%), and in a sixth only one of them found a minimum with the molecule whole. So a lower structure is missed in a few per cent or more. In 25 cases, 1.3 to 2 times the area moved the energy by 0.02 eV on average (1%), and 0.19 at most. On ten metallic faces two more held layers moved CO's and O's energies by 0.06 eV on average (2%), and by 0.13 at most.", "adsorption_energy_eV": {"r²SCAN+rVV10": -0.84, "rev-vdW-DF2": -0.75, "vdW-DF2": -0.57, "RPBE": -0.36}, "agreement": "The 4 functionals agree on the sign. They span 0.48 eV, or 57% of r²SCAN+rVV10's value.", "log10_of_the_desorption_rate_per_s": {"about": "Only an estimate, which takes the binding energy for the barrier. Its prefactor of 1e15 per second is assumed, and could be off by two or three powers of ten. Each 0.1 eV of error in the energy is about another, and r²SCAN+rVV10 mostly binds too strongly, so the true rate is probably higher, and may lie outside the range. A reaction may come first.", "150 °C": {"r²SCAN+rVV10": 5, "range_over_the_functionals": [5, 11]}, "300 °C": {"r²SCAN+rVV10": 8, "range_over_the_functionals": [8, 12]}}, "in_r²SCAN+rVV10": {"geometry": {"about": "A bond here is a distance within 0.4 Å of the sum of two covalent radii, or 0.3 Å with H.", "binding": "Its O is bonded to 1 W of the surface.", "bonds_to_the_surface": {"adsorbate O (which had bonds to 2 H) to surface W (which had 3 C among its neighbours)": {"ang": [2.29], "bond_index_ICOBI": [0.3]}}, "height_of_its_lowest_O_over_the_outermost_W_ang": 2.35, "its_most_changed_bonds_free_and_adsorbed_ang": {"O–H": [[0.96, 0.969], [0.96, 0.969]]}, "angles_free_and_adsorbed_deg": {"at its bonded O": [[104.4], [106.4]]}, "largest_move_in_the_slab_but_for_H_ang": {"W": 0.06}, "shortest_distance_to_its_periodic_images_ang": 8.74}, "parts_of_the_energy_eV": {"straining_the_slab": 0.05, "straining_the_adsorbate": 0.01, "joining_the_two_in_those_shapes": -0.9}, "rVV10's_term_within_the_whole_eV": -0.15, "bader_charges_e": {"net_on_the_adsorbate's_atoms": -0.01, "at_its_closest_bonds_before_and_after": {"adsorbate O (which had bonds to 2 H)": [-1.14, -1.21], "surface W (which had 3 C among its neighbours)": [0.72, 0.94]}}, "dipole_of_the_free_adsorbate_debye": 1.84, "work_function_clean_and_covered_eV": [5.17, 4.5], "d_band_centre_of_the_clean_site_from_the_fermi_level_eV": {"W": 0.42}, "vibrations": {"about": "Harmonic and unscaled. The slab is fixed. Modes against the surface are rough, and those under 100 cm⁻¹ aren't listed.", "free_per_cm": [3914, 3808, 1639], "adsorbed_per_cm": [3749, 3649, 1580, 581, 521, 291, 135, 122, 107], "change_of_zero_point_energy_on_adsorption_eV": 0.09}, "structure": {"about": "In Å, from the slab's nearest atom, with z along the outward normal.", "cell_ang": [[10.071, 0.0, 0.0], [-5.035, 8.721, 0.0], [0.0, 0.0, 25.0]], "adsorbate": ["O 0.02 0.04 2.29", "H -0.91 0.01 2.56", "H 0.41 -0.81 2.56"], "nearest_atoms_of_the_slab": ["W 0.00 0.00 0.00", "W -0.01 -2.92 -0.06", "W -2.53 1.46 -0.07", "W -2.53 -1.47 -0.06", "W 2.53 -1.46 -0.07", "W -0.01 2.92 -0.06", "W 2.53 1.45 -0.06", "C -0.83 1.44 -1.41", "C 1.66 0.00 -1.41", "C -0.83 -1.44 -1.41"]}}, "as_the_other_functionals_relaxed_it": {"rev-vdW-DF2": {"lattice_longer_by_percent": 0.3, "bond_from_its_O_to_W_ang": 2.3}, "vdW-DF2": {"lattice_longer_by_percent": 2.4, "bond_from_its_O_to_W_ang": 2.4}, "RPBE": {"lattice_longer_by_percent": 0.9, "bond_from_its_O_to_W_ang": 2.38}}, "orbital_levels_from_the_vacuum_eV": {"about": "An empty level within 1.2 eV of the vacuum is left out.", "r²SCAN+rVV10": {"free_adsorbate": {"highest_filled": -7.59}}}, "runs_below": "They are those on the slab with its adsorbate, and any that ran out of memory. The references' had like inputs, and are left out with their warnings. The first steps were stopped after six on purpose, which the DFT code can call a failure.", "run_times": ["relaxations with a learned potential, and not DFT (87 atoms): 16 s on one shared H100.", "search for poses with the learned potential PET-MAD-S 1.6.0 and D3 (87 atoms): 445 s on 16 vCPUs (Intel Xeon).", "r²SCAN+rVV10 first steps from several poses in the DFT code, 2 runs (87 atoms): 189 to 419 s each on 8 vCPUs (AMD EPYC).", "r²SCAN+rVV10 relaxation (87 atoms): 79 s on 8 vCPUs (AMD EPYC).", "r²SCAN+rVV10 forces at displaced structures, for vibrations, in the DFT code (87 atoms): 763 s on 8 vCPUs (AMD EPYC).", "r²SCAN+rVV10 single point, 2 runs (87 atoms): 349 to 622 s each on 8 vCPUs (Intel Xeon).", "rev-vdW-DF2 relaxation (87 atoms): 295 s on 8 vCPUs (Intel Xeon).", "rev-vdW-DF2 single point (87 atoms): 48 s on 8 vCPUs (AMD EPYC).", "vdW-DF2 relaxation (87 atoms): 348 s on 8 vCPUs (Intel Xeon).", "vdW-DF2 single point (87 atoms): 74 s on 8 vCPUs (AMD EPYC).", "RPBE relaxation (87 atoms): 152 s on 8 vCPUs (Intel Xeon).", "RPBE single point (87 atoms): 61 s on 8 vCPUs (AMD EPYC)."]}